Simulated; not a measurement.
{"formula": "LiY(CN2)2", "space_group": "Pbcn", "property": "lattice thermal conductivity", "of": {"temperature_K": 300}, "method": {"name": "the phonons' Boltzmann equation by relaxation times, with three-phonon and isotope scattering, and wave-like tunnelling between branches, on forces from r²SCAN", "program": "The DFT code and phono3py 4.13, with our own scripts for the force constants", "known_error": "In our tests near 300 K, some in PBEsol, crystals that were too anharmonic for this method or had imaginary modes came out at 0.3 to 4 times the measured value."}, "notes": ["The crystal is taken as perfectly ordered, and any mixing of its elements on one kind of site, as in a solid solution, would usually lower the conductivity, and greatly if their masses differ widely.", "An element's sites are numbered in the order in which the structure lists them.", "The remaining notes are on the crystal's structure and ground state.", "The gap in r²SCAN is typically 20 to 30% too narrow, by our tests."], "caution": "Some of these results are doubtful; see the notes after them.", "values": {"conductivity_W_per_m_K": null}, "structure": {"cell": {"a": 9.826, "b": 7.037, "c": 6.069}, "sites": [["Li", "4c", 0, 0.0999, 0.25], ["Y", "4c", 0, 0.6398, 0.25], ["C", "8d", 0.2465, 0.1105, 0.5788], ["N", "8d", 0.1281, 0.3967, 0.0726], ["N", "8d", 0.1229, 0.1169, 0.5846]], "relaxed_in": "r²SCAN", "starting_structure": "a calculated one from the Materials Project"}, "ground_state": {"method": "r²SCAN", "program": "dft", "energy_above_hull_meV_per_atom": 15, "magnetic_order": "none"}, "notes_on_the_results": {"notes": ["The conductivity isn't settled, since the fitted force constants give imaginary phonons, among them one of 25i cm⁻¹ at Γ, with 55% of its kinetic energy on N (32% on N1 and 23% on N2), 22% on C and 15% on Li, so the crystal may be unstable at 0 K in this method, though the error from the fit or the k-points can be as large in a soft mode.", "With the imaginary modes simply left out, phono3py gives 1.3 W/(m K) at 300 K, as a mean over directions, with principal values from 0.69 to 2.5. That is by relaxation times and tunnelling, and without four-phonon scattering. It may be far off, and counts as no value. In our test in DFT, five real crystals with modes of up to 110i cm⁻¹ came out at 0.3 to 1.9 times their measured conductivities.", "Its harmonic spectrum, by frozen waves, leaves it unsettled whether any mode is imaginary. The lowest came out at 25i cm⁻¹ at Γ.", "The remaining notes are on the crystal's structure and ground state.", "An estimate puts this formula's other structure higher. It rests on a stored DFT result in the DFT code's r²SCAN+rVV10, shifted by a fit to the scale of the DFT code's r²SCAN. Only the shift depends on a structure that a learned potential relaxed."]}, "run_times": {"this_property": ["Drawing of randomly displaced supercells: 3 s on 4 vCPUs (AMD EPYC).", "r²SCAN single point, 50 runs: from 6 s (96 atoms, 2 k-points) to 29 s (160 atoms, 4 k-points) on 16 vCPUs, summing to 12 min.", "r²SCAN DFPT permittivity and Born charges with their ground state (32 atoms, 24 k-points, further k-points of its own for the field's response): 15 s on 16 vCPUs (AMD EPYC).", "phono3py, harmonic phonons, after a fit of force constants to given forces (32 atoms, 175 q-points): 2.5 min on 16 vCPUs (AMD EPYC).", "phono3py, phonon Boltzmann transport by relaxation times with three-phonon scattering, after a fit of force constants to given forces (32 atoms, 175 q-points): 5.6 min on 16 vCPUs (AMD EPYC).", "Together these used 5.5 vCPU-hours."]}}